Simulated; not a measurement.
{"formula": "Bi6SnTe10", "space_group": "R-3m", "property": "refractive index and optical absorption", "method": {"name": "r²SCAN with spin–orbit coupling, by independent particles, without excitons, local fields or phonons", "program": "dft"}, "notes": ["Optical spectrum by independent particles, in the DFT code with r²SCAN and spin–orbit coupling, on the structure that r²SCAN+rVV10 relaxed, without excitons, local fields or phonons. Each transition is smeared by 0.1 eV, which limits how well an onset is placed.", "The remaining notes are on the crystal's structure and ground state.", "The ground state's band edges weren't searched for again with spin–orbit coupling, so its gap with that may be too wide. The ground state's two gaps alone don't show whether spin–orbit coupling has inverted the bands.", "Without spin–orbit coupling, the gap in r²SCAN+rVV10 of a compound of Pb, Bi or Po can be far wider than the real one, as it is in PbTe and Bi₂Te₃.", "With spin–orbit coupling a gap in r²SCAN+rVV10 is usually too narrow, unless the bands are inverted, so it needn't be nearer the real one than the gap without."], "caution": "Some of these results are doubtful; see the notes after them.", "structure": {"cell": {"a": 4.403, "c": 105.11}, "sites": [["Bi", "6c", 0, 0, 0.2356], ["Bi", "6c", 0, 0, 0.2961], ["Bi", "6c", 0, 0, 0.4698], ["Sn", "3a", 0, 0, 0], ["Te", "6c", 0, 0, 0.0534], ["Te", "6c", 0, 0, 0.1171], ["Te", "6c", 0, 0, 0.1806], ["Te", "6c", 0, 0, 0.351], ["Te", "6c", 0, 0, 0.4148]], "relaxed_in": "r²SCAN+rVV10", "starting_structure": "a guess, made by putting other elements into another crystal's structure, and relaxing or resizing it with learned potentials"}, "values": {"refractive_index_at_589_nm": null, "onset_of_direct_absorption_at_1_per_μm_eV": null}, "ground_state": {"method": "r²SCAN+rVV10", "program": "dft", "energy_above_hull_meV_per_atom": 0, "magnetic_order": "none"}, "notes_on_the_results": {"notes": ["Since the spectrum couldn't be moved to HSE06's gap, none of the figures in these notes is given as a value.", "The coupling has inverted r²SCAN's bands, as their symmetry shows, so the gap has closed and opened again. A shift would move such a gap the wrong way. So the spectrum isn't moved to HSE06's gap. r²SCAN's least direct gap is 0.09 eV with the coupling and 0.67 without, and its band gap 0.06 and 0.67.", "Averaged over polarisations, absorption reaches 1 per μm (10⁴ cm⁻¹) at 0.12 eV, which is 0.07 eV above the band gap of 0.06 eV, and 10 per μm at 0.73 eV. At 589 nm (2.10 eV) it is 93 per μm.", "The polarisations' onsets lie close together: their spread, from where one reaches 1 per μm to where all do, is 0.08 eV.", "Up to 7 eV, the mean ε₂, smoothed by 0.1 eV, has a peak of 45 at 1.5 eV.", "With the ions held, the mean permittivity is 64.79 in the static limit, for a long-wave index of 8.05 and a birefringence of 2.294. At 589 nm the mean refractive index is 3.75 (3.64 across c and 3.97 along c), with a birefringence of 0.332. That photon's energy lies above the direct gap, so the index there is the real part of a complex one, and can change fast with the wavelength. The mean index doesn't rise from 656 nm to 486, where it is 4.40 and 3.01, so it has no Abbe number.", "Sunlight (AM1.5G) offers 69.0 mA/cm² above the band gap of 0.06 eV, of which a film 500 nm thick on a mirror, with no reflection at its front, absorbs 69.0. With only the radiative loss of a perfect absorber with that gap, the film's efficiency would be 0.1%.", "Without the coupling, by the same functional and shift, absorption would reach 1 per μm at 0.85 eV, which is 0.18 eV above its band gap of 0.67 eV; at 589 nm the absorption would be 108 per μm and the index 5.62; the film's efficiency would be 19.6%.", "Local fields would lower the index and the absorption most for light polarised perpendicular to its layers. With the coupling the unshifted direct gap is under 0.15 eV. In this sum one k-point at so narrow a gap stands for its whole cell of the mesh, or is missed, so the absorption near the edge and the permittivity can be out several times over."], "on_the_method": {"known_error": "Our tests don't cover a spectrum that fails its checks."}}, "run_times": {"this_property": ["r²SCAN single point, 2 runs (17 atoms): 10 s (25 k-points) and 17 s (100 k-points) on 4 vCPUs (AMD EPYC).", "r²SCAN single point with band energies (17 atoms, 49 k-points, bands at 35 k-points): 11 s on 16 vCPUs (AMD EPYC).", "r²SCAN single point with band energies (17 atoms, 49 k-points, bands at 3 k-points): 13 s on 4 vCPUs (AMD EPYC).", "HSE06 single point with band energies (17 atoms, 49 k-points, bands at 8 k-points): 61 s on 32 vCPUs (AMD EPYC).", "r²SCAN+SOC single point with band energies (17 atoms, 49 k-points, with a search for the band edges over many further k-points): 32 s on 16 vCPUs (AMD EPYC).", "r²SCAN+SOC ground state and band symmetries (17 atoms, 6×6×6 k-mesh): 6.5 min on 16 vCPUs (AMD EPYC).", "r²SCAN+SOC single point with independent-particle optics (17 atoms, 100 k-points, 800-point k-mesh for the optics, 466 bands): 8.7 min on 16 vCPUs (AMD EPYC).", "r²SCAN single point with independent-particle optics (17 atoms, 100 k-points, 800-point k-mesh for the optics, 233 bands): 87 s on 16 vCPUs (AMD EPYC).", "r²SCAN single point with independent-particle optics (17 atoms, 64 k-points, 233 bands, k·p interpolation between the k-points): 1.7 min on 4 vCPUs (AMD EPYC).", "Together these used 5.3 vCPU-hours."]}}